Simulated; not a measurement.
{"material": "amorphous As₂₇Ge₁₅Se₄₃Te₁₅", "nominal_atomic_percent": {"As": 27.0, "Ge": 15.0, "Se": 43.0, "Te": 15.0}, "how_its_cells_were_made": "A learned potential (a NEP) cooled 6 melts of about 100 atoms (starting temperature 1200 K) at 0.7 K/ps, under 0.3 GPa, and another, PET-MAD, annealed them. VASP, in r²SCAN+rVV10 without spin, then relaxed each glass's atoms and volume at 0 K. The melts were cooled under a load, which was chosen to bring six trial glasses near their measured densities. So fast a quench leaves more disorder than a real glass has, and the composition may really crystallise or unmix.", "cell": "Number 6 of 6. One cell's values scatter about the glass's.", "atoms_in_the_cell": {"As": 28, "Ge": 15, "Se": 44, "Te": 15}, "structure": {"method": "A learned potential's quench, last relaxed in r²SCAN+rVV10 by our DFT code.", "cubic_cell_side_angstrom": 14.512, "positions_angstrom": {"As": [[11.36, 2.99, 5.56], [4.14, 1.05, 3.63], [8.68, 0.78, 0.47], [2.5, 13.91, 4.52], [4.03, 10.64, 3.95], [12.12, 7.64, 8.68], [2.78, 8.85, 13.69], [4.68, 12.17, 11.92], [1.05, 10.28, 2.58], [9.85, 12.74, 8.24], [13.0, 9.83, 7.88], [3.26, 12.32, 13.98], [1.74, 1.32, 14.17], [6.11, 13.13, 1.99], [2.54, 0.98, 10.41], [9.4, 6.71, 11.5], [3.47, 2.38, 7.06], [11.23, 13.07, 13.37], [12.14, 13.26, 8.94], [5.72, 2.4, 14.3], [14.11, 8.87, 1.16], [13.71, 1.19, 11.98], [11.86, 12.24, 2.44], [12.29, 4.57, 0.47], [4.71, 0.06, 11.34], [5.57, 5.78, 10.04], [9.17, 0.18, 6.88], [7.33, 3.05, 8.57]], "Ge": [[8.9, 10.31, 2.97], [11.47, 6.58, 5.58], [10.01, 7.29, 2.58], [11.8, 14.23, 11.24], [0.6, 4.22, 1.77], [4.72, 7.36, 2.01], [1.21, 10.45, 6.13], [4.01, 9.01, 10.49], [7.67, 10.12, 10.52], [12.13, 10.34, 0.88], [12.06, 4.9, 11.59], [0.88, 3.48, 5.04], [8.55, 13.69, 10.09], [14.18, 12.23, 3.34], [7.1, 5.78, 0.81]], "Se": [[10.69, 1.89, 7.64], [1.16, 5.54, 3.61], [9.71, 8.89, 10.39], [4.58, 8.29, 4.17], [8.32, 12.03, 11.8], [3.45, 3.09, 4.74], [11.57, 3.14, 13.14], [6.53, 8.1, 0.64], [0.69, 8.86, 4.49], [7.0, 0.66, 13.21], [10.09, 9.0, 0.87], [3.51, 10.96, 6.29], [0.71, 14.36, 2.94], [3.01, 11.18, 10.49], [11.85, 10.75, 13.07], [1.04, 14.02, 11.6], [10.02, 1.84, 3.91], [8.44, 8.08, 4.14], [14.23, 4.76, 10.67], [0.5, 9.67, 13.58], [12.48, 11.07, 9.87], [14.19, 12.25, 5.75], [5.2, 3.44, 9.73], [9.84, 4.85, 5.58], [7.13, 2.1, 1.78], [9.76, 0.99, 11.06], [5.48, 5.15, 2.45], [13.31, 6.3, 7.03], [2.6, 7.19, 0.89], [13.17, 2.91, 2.02], [12.21, 6.94, 3.34], [11.54, 6.96, 12.66], [6.63, 10.87, 8.47], [9.31, 5.31, 1.5], [11.02, 10.7, 4.18], [0.86, 9.53, 8.25], [14.5, 5.4, 14.32], [10.28, 4.95, 10.04], [2.54, 2.92, 1.34], [5.08, 11.29, 0.78], [3.7, 0.02, 0.3], [6.08, 8.78, 11.67], [8.41, 13.02, 1.32], [2.71, 7.44, 11.72]], "Te": [[1.65, 0.44, 6.78], [6.13, 0.52, 5.35], [10.16, 8.32, 6.97], [1.92, 4.49, 7.37], [4.07, 7.55, 8.24], [6.14, 14.36, 9.12], [13.66, 2.53, 9.59], [2.75, 2.84, 12.27], [6.41, 8.72, 7.18], [6.91, 4.51, 13.09], [6.38, 11.81, 4.31], [13.3, 13.99, 0.06], [7.62, 5.72, 8.45], [6.77, 3.18, 6.03], [10.4, 13.97, 4.69]]}}, "density": {"method": "The volume that VASP's r²SCAN+rVV10 gave after the learned potential's quench.", "known_error": "It was about 4% under the measured density in 32 chalcogenide glasses and films.", "g_per_cm3": 4.66}, "thermal_conductivity": {"method": "Calculated by the harmonic theory of Allen and Feldman, in r²SCAN+rVV10 without spin, by our plane-wave PAW DFT code. That relaxed the cell's atoms again at its volume, to 0.003 eV/Å, and found its force constants by perturbation theory, at 300 eV and Γ. They were interpolated to 4×4×4 wavevectors, with the long-ranged forces of the Born charges. A mode's diffusivity sums its couplings to the others by the heat flux, and we gave that sum's delta function a Gaussian's standard deviation of 0.37 meV, which is four spacings of the lower half of the modes. The modes have Bose–Einstein statistics, and the structure is frozen at every temperature. Anharmonicity, the long free paths of sound waves, any electrons' heat and a film's interfaces are left out.", "known_error": "It usually reads low, and it failed its check on changes. For about 35 chalcogenide glasses and films at room temperature, it gave a median of about 0.75 of the measured value, and 0.6 to 1.15 for eight in ten. Most bulk selenides read about 0.7, as did Ge₂Sb₂Te₅, the best-measured film, while one laboratory's films and two Te-rich glasses mostly read high. It followed the changes among bulk Ge–Ga–Se glasses, but among like tellurides it did worse than assuming none. Other temperatures are unchecked, and many such glasses soften or crystallise below 600 K.", "at_300_k_w_per_m_k": 0.142, "along_x_y_and_z_at_300_k_w_per_m_k": [0.15, 0.148, 0.129], "by_temperature_w_per_m_k": {"100 K": 0.13, "150 K": 0.137, "200 K": 0.14, "250 K": 0.141, "300 K": 0.142, "400 K": 0.143, "500 K": 0.144, "600 K": 0.144}}, "dielectric_response": {"method": "Perturbation theory in r²SCAN+rVV10 by our DFT code, on one shifted k-point, with the ions' part from the harmonic modes at Γ. One soft mode can dominate that part in a cell.", "known_error": "These weren't checked against measurements, and defect levels in a quenched cell's gap can inflate them. In 99 chalcogenide cells the electronic constant was a median 6% above that of a method in VASP, and the static one 9%. In this cell, the program warned that the k-points may be too few for this response.", "electronic_dielectric_constant": 9.4, "static_dielectric_constant": 14.8, "mean_born_charges_e": {"As": 1.15, "Ge": 2.34, "Se": -1.31, "Te": -0.66}}, "run_times": ["r²SCAN+rVV10 relaxation, perturbation theory with a field and Allen–Feldman sums in our DFT code (102 atoms): 1,280 s on 16 vCPUs (AMD EPYC)."]}